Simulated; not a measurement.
{"formula": "MgAsS3", "space_group": "C2/m", "property": "lattice thermal conductivity", "of": {"temperature_K": 600}, "method": {"name": "the phonons' Boltzmann equation with three-phonon, four-phonon and isotope scattering, and wave-like tunnelling between branches, on forces from r²SCAN+rVV10", "program": "The DFT code, phono3py 4.13 and FourPhonon 1.3, with our own scripts for the force constants", "known_error": "In our test of r²SCAN+rVV10 near 300 K on 14 crystals of layers or chains, and none of molecules, it was typically a factor of 1.4 from the measured value, and mostly too high."}, "notes": ["The crystal is taken as perfectly ordered, and any mixing of its elements on one kind of site, as in a solid solution, would usually lower the conductivity, and greatly if their masses differ widely.", "The conductivity is a mean over directions, for the perfect lattice as it is at 0 K, whether or not that survives to this temperature.", "The force constants were fitted to the forces in 142 randomly displaced supercells, with Born charges found by perturbation theory with r²SCAN.", "Across weak bonds the value is the least sure: in three layered crystals, other random supercells moved it by 11 to 24%, and the ratio of the best direction to the worst by up to 37%.", "The strongest bonds set the cubic forces' share, which says little of a loosely held atom.", "The carriers' medians are weighted by the heat that each mode carries, and that of the free path needn't be the product of the other two. These medians follow whichever modes still carry the heat, so more scattering can raise them.", "The carriers' speed along a direction is only its part that way, and the figures that name no direction are of the mean.", "Branches are counted from the lowest at each wavevector.", "The phonons' mesh has 990 wavevectors, and a listed mode's share of the heat is that of all its equivalent wavevectors together. The modes nearest Γ also stand for the longer waves that the mesh misses, so their shares, and those of the lowest frequencies, depend on the mesh.", "Tunnelling between branches is in the conductivity, and is left out of the shares of the heat and of the medians.", "An element's sites are numbered in the order in which the structure lists them.", "Wavevectors q are in the reciprocal axes of the conventional cell.", "The remaining notes are on the crystal's structure and ground state.", "The gap in r²SCAN+rVV10 is typically 20 to 30% too narrow, by our tests."], "structure": {"cell": {"a": 6.188, "b": 10.721, "c": 6.894, "beta": 107.61}, "sites": [["Mg", "4g", 0, 0.1672, 0], ["As", "4i", 0.4372, 0, 0.8184], ["S", "4i", 0.2453, 0, 0.2529], ["S", "8j", 0.2565, 0.3296, 0.2528]], "relaxed_in": "r²SCAN+rVV10", "starting_structure": "a calculated one from the Alexandria database"}, "values": {"conductivity_W_per_m_K": 3.3, "conductivity_by_axis_W_per_m_K": {"a": 4.5, "b": 4.2, "c": 1.4}, "principal_conductivities_W_per_m_K": [1.1, 4.2, 4.5], "isotopically_pure_conductivity_W_per_m_K": 3.3, "conductivity_in_100_nm_grains_W_per_m_K": 2.4, "conductivity_by_axis_within_one_100_nm_grain_W_per_m_K": {"a": 3.4, "b": 3.2, "c": 0.92}, "frequency_below_which_heat_is_carried_in_100_nm_grains_cm-1": {"50%": 60, "90%": 151}, "percent_of_heat_by_the_lowest_three_branches_in_100_nm_grains": 80, "lattice_thermal_diffusivity_mm2_per_s": 1.8, "isochoric_heat_capacity_MJ_per_m3_K": 1.84, "heat_carriers": {"median_free_path_nm": 29, "median_speed_km_per_s": 2.9, "median_lifetime_ps": 8.0, "percent_of_heat_capacity_that_carries_half_the_heat": 1.1}, "heat_carriers_along_the_best_direction": {"median_speed_km_per_s": 2.6, "median_lifetime_ps": 7.4, "percent_of_heat_capacity_that_carries_half_the_heat": 0.69}, "heat_carriers_along_the_worst_direction": {"median_speed_km_per_s": 1.8, "median_lifetime_ps": 24, "percent_of_heat_capacity_that_carries_half_the_heat": 0.11}, "frequency_below_which_heat_is_carried_cm-1": {"50%": 51, "90%": 134}, "percent_of_heat_by_frequency_cm-1": {"0 to 20": 7, "20 to 40": 26, "40 to 60": 26, "60 to 80": 19, "80 to 100": 8, "100 to 120": 3, "120 to 140": 1, "140 to 160": 3, "160 to 180": 2, "over 180": 4}, "percent_of_heat_by_branch": {"1": 21, "2": 30, "3": 34, "4": 2, "5": 2, "6": 1, "7 to 30": 10}, "modes_that_carry_the_most_heat": [{"branch": 3, "at": "q = (1/11, 0, 0)", "equivalent_wavevectors": 2, "frequency_cm-1": 29, "speed_km_per_s": 5.8, "lifetime_ps": 32, "percent_of_heat": 2.1}, {"branch": 3, "at": "q = (0, 1/5, 1/9)", "equivalent_wavevectors": 4, "frequency_cm-1": 38, "speed_km_per_s": 5.3, "lifetime_ps": 16, "percent_of_heat": 2.0}, {"branch": 3, "at": "q = (1/11, 1/5, −1/9)", "equivalent_wavevectors": 4, "frequency_cm-1": 47, "speed_km_per_s": 5.4, "lifetime_ps": 14, "percent_of_heat": 1.6}, {"branch": 3, "at": "q = (1/11, 0, −1/9)", "equivalent_wavevectors": 2, "frequency_cm-1": 29, "speed_km_per_s": 5.5, "lifetime_ps": 24, "percent_of_heat": 1.6}, {"branch": 3, "at": "q = (0, 1/5, 0)", "equivalent_wavevectors": 2, "frequency_cm-1": 36, "speed_km_per_s": 5.6, "lifetime_ps": 18, "percent_of_heat": 1.5}, {"branch": 3, "at": "q = (1/11, 1/5, 0)", "equivalent_wavevectors": 4, "frequency_cm-1": 46, "speed_km_per_s": 5.5, "lifetime_ps": 12, "percent_of_heat": 1.5}, {"branch": 3, "at": "q = (0, 0, 1/9)", "equivalent_wavevectors": 2, "frequency_cm-1": 19, "speed_km_per_s": 3.2, "lifetime_ps": 53, "percent_of_heat": 1.2}, {"branch": 3, "at": "q = (1/11, 0, 1/9)", "equivalent_wavevectors": 2, "frequency_cm-1": 34, "speed_km_per_s": 4.9, "lifetime_ps": 29, "percent_of_heat": 1.2}], "heat_capacity_weighted_anharmonic_linewidth_percent_of_frequency": 3.4, "that_linewidth_without_four_phonon_scattering_percent": 2.2, "cubic_forces_at_classical_thermal_displacements_percent_of_harmonic": 24, "four_phonon_percent_of_heat_carrying_phonons_scattering": 11, "tunnelling_percent_of_conductivity": 8}, "ground_state": {"method": "r²SCAN+rVV10", "program": "dft", "energy_above_hull_meV_per_atom": 66, "magnetic_order": "none"}, "notes_on_the_results": {"notes": ["The direction of the lowest principal value lies 1° from the normal to a and b.", "The conductivity would be 12% higher without four-phonon scattering, and 1% lower in the relaxation-time approximation.", "Our own correction for the longest sound waves, which phono3py's mesh samples poorly, gives 9% of the conductivity.", "The grains' walls are taken to scatter every phonon. The conductivity in grains includes 0.26 W/(m K) of tunnelling, which was calculated again with the walls' scattering added to the modes' widths. The values by axis within one grain include tunnelling.", "Tunnelling isn't calculated again for the mean values without four-phonon scattering and with one isotope of each element, but is held at 0.26 W/(m K).", "By the fitted force constants, the lowest optical mode at Γ is 87 cm⁻¹, with 66% of its kinetic energy on S (48% on S2 and 18% on S1) and 34% on Mg; and the lowest mode of the waves that double the cell, at q = (0, 0, 1/2), is 27 cm⁻¹, moving the atoms mostly along b, with 49% of its kinetic energy on S (32% on S2 and 16% on S1), 38% on As and 13% on Mg. Under 40 cm⁻¹ the fit can be off by tens of cm⁻¹, and can hide a weak instability. A mode can be low because its atoms are heavy, so these shares needn't show which atom is held most loosely.", "A separate calculation of its harmonic spectrum, by frozen waves, found no imaginary mode at its own wavevectors."]}, "run_times": {"this_property": ["Drawing of randomly displaced supercells: 2 s on 4 vCPUs (AMD EPYC).", "r²SCAN+rVV10 single point, 138 runs: from 6 s (30 atoms, 12 k-points) to 32 s (40 atoms, 12 k-points) on 16 vCPUs, summing to 24 min.", "r²SCAN+rVV10 single point, 8 runs (30 atoms): from 16 s (2×2×2 k-mesh) to 17 s (9 k-points) on 4 vCPUs (AMD EPYC), summing to 2.2 min.", "r²SCAN DFPT permittivity and Born charges with their ground state (10 atoms, 80 k-points, further k-points of its own for the field's response): 37 s on 16 vCPUs (AMD EPYC).", "phono3py and FourPhonon, phonon Boltzmann transport with three-phonon scattering and randomly sampled four-phonon processes, after a fit of force constants to given forces (10 atoms, 990 three-phonon q-points): 5.7 min on 16 vCPUs (AMD EPYC).", "Together these used 8.1 vCPU-hours."]}}